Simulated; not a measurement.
{"formula": "Na3In3RuO8", "space_group": "R-3m", "property": "Mössbauer parameters", "of": {"nucleus": "99Ru"}, "method": {"name": "r²SCAN", "program": "dft", "known_error": "In our tests its isomer shifts missed 11 measured ones by 0.06 mm/s on average, of a range of 1.9."}, "notes": ["The parameters are for atoms at rest. Velocities are for the γ ray of 89.4 keV. The coupling is eQVzz, for the excited level's tabulated quadrupole moment Q of +231 mb (Stone, IAEA, INDC(NDS)-0833, 2021).", "The hyperfine field rests on the calculated magnetic order, leaves out its orbital and dipolar parts, which can be as large, and isn't given as a value. In our tests on two oxides, with parallel spins, it was 0.9 and 2.9 times the measured one.", "The isomer shift is against Ru metal, from the density at the nucleus by a straight line that is fitted to the measured shifts of 11 sites. Four of those are complex ions, which we calculated in salts of our own choice. We haven't compared this nucleus's calculated couplings with measured ones.", "Spin–orbit coupling is left out, which can move the gradients at and beside In. In our tests it moved some heavy elements' by next to nothing, and Bi's in Bi₂Se₃ by over half.", "The gradients are those of the magnetic state, whose order, uneven filling of the orbitals or slight distortion can give a site a gradient or an asymmetry that the structure's symmetry forbids.", "The gradient at Ru depends on how its open d shell is filled, which spin–orbit coupling, left out here, can change. In our tests on four salts of Fe with nearly degenerate d orbitals, the splittings were mostly 1.6 to 3 times too large.", "The remaining notes are on the crystal's structure and ground state.", "r²SCAN can choose the wrong magnetic order, or give one to a crystal that really has none."], "caution": "The crystal's structure or ground state is in some doubt; see the notes after the results.", "values": {"sites": {"Ru": {"isomer_shift_mm_per_s": -0.23, "quadrupole_coupling_mm_per_s": 1.42, "Vzz_1e21_V_per_m2": 18.3, "asymmetry": 0.23, "Vzz_axis": "at 13° to its shortest bond (to O)", "contact_hyperfine_field_T": null}}}, "structure": {"cell": {"a": 6.415, "c": 16.302}, "sites": [["Na", "9d", 0.5, 0, 0.5], ["In", "9e", 0.5, 0, 0], ["Ru", "3a", 0, 0, 0], ["O", "6c", 0, 0, 0.2628], ["O", "18h", 0.1542, 0.8458, 0.0664]], "relaxed_in": "r²SCAN", "starting_structure": "a calculated one from the Alexandria database"}, "ground_state": {"method": "r²SCAN", "program": "dft", "energy_above_hull_meV_per_atom": 34, "magnetic_order": "antiferromagnetic"}, "notes_on_the_results": {"notes": ["At Ru the calculation gives a contact hyperfine field of size 35.0 T.", "By Löwdin's projections, Ru's d orbitals hold 6.19 electrons, and dxy + dx²−y² − (dxz + dyz)/2 − dz² is +0.65, with z along the axis of Vzz. These counts move charge from anions to cations, so they compare only between sites with like neighbours, and to about 0.03 electron. A positive imbalance makes Vzz more positive, but uneven p orbitals, which aren't counted, often outweigh it.", "The remaining notes are on the crystal's structure and ground state.", "In its magnetic order, a distortion strains the crystal by up to 0.6% and shifts atoms by up to 0.05 Å, which is averaged out in the structure that is given.", "Without a U, the gap in r²SCAN of a compound with moments on an open d shell can be several times too narrow.", "The ground state leaves out spin–orbit coupling, which is strong on Ru, and can change or remove the moments, and with them the order and any gap."]}, "run_times": {"this_property": ["r²SCAN single point with electric field gradients (30 atoms, 96 k-points, spin-polarised): 34 s on 16 vCPUs (Intel Xeon).", "r²SCAN single point (30 atoms, 96 k-points, spin-polarised): 71 s on 16 vCPUs (Intel Xeon).", "Together these used 28 vCPU-minutes."]}}